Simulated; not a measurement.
{"film": "Mo", "face": "Mo(111)", "precursor": "Mo((CH3)3CN)2(N(CH3)2)2", "co_reactants": ["O3", "H2"], "about": "A calculated cycle of thermal atomic layer deposition (ALD), in growth on one face of the film itself, so it says nothing of nucleation on another material. Its values are calculated, and use a measurement only where they say so. The precursor and the process may never have been tried, and volatility wasn't calculated. * marks an adsorbed species, (g) a gas and (s) a solid. Formulas show which atoms are joined, and no multiple bonds.", "caveat": "In rev-vdW-DF2's tests of this slab with Cl, CO and an adatom, a finer k-mesh than the energies' moved an energy of adsorption by up to 0.03 eV (1.5%), a wider cell (where the site was the same) by 0.010 eV (0.6%), and more held layers by 0.06 eV (3.7%), where the percentages are of those energies' mean size.", "series": ["Thermal ALD on Mo(111) with O3 and then H2, in which the metal's precursor changes", "Thermal ALD on Mo(111) from Mo((CH3)3CN)2(N(CH3)2)2, in which the co-reactant changes", "Thermal ALD from Mo((CH3)3CN)2(N(CH3)2)2 and O3 and then H2, in which the film or its face changes"], "conditions": "Mo((CH3)3CN)2(N(CH3)2)2 at 10 Pa for 2 s, then O3 at 100 Pa for 10 s, then H2 at 100 Pa for 10 s, each followed by 5 s in vacuum.", "method": {"slab": "The slab was cut from the crystal at rev-vdW-DF2's lattice (a = 3.149 Å), and is 9.7 Å thick, with its lowest 50% of atoms held. In rev-vdW-DF2 its surface energy is 8% above that of the lowest face that was tried, (110).", "dft": "Plane-wave PAW DFT in our DFT code. Each adsorbed fragment and each step was calculated alone on a slab about 11 to 14 Å wide. Learned potentials proposed poses and paths, and rev-vdW-DF2 gave the structures and the adsorbates' harmonic vibrations. r²SCAN+rVV10, optB88-vdW and RPBE are single points on those. optB88-vdW is close kin to rev-vdW-DF2, so their agreement shows little. RPBE has no dispersion, and can leave a molecule unbound on those structures, which acts as a false barrier to its landing, so its kinetics means little for bulky precursors.", "network": "The steps were listed by rule: the loss of each ligand, the scissions of small fragments, chosen transfers of H and of ligands, and the ways to volatile products. A step outside that list may be faster. A metal complex or silane that any of our cycles doses is taken only in the pose in which it lands, even where a step makes it on the face. Some have a form that is lower by 0.2 to about 2 eV, so such a step can be far too slow. A larger ligand breaks down only by the one or two routes that a rough search with the learned potential PET-MAD found easiest, and takes H in one order. That choice matters: for one Ru precursor, adding other cycles' carbon fragments cut the growth 7 to 600 times, and the precursor's own deposition thousands of times.", "rates": "Harmonic transition-state theory, on the adsorbates' own modes less a saddle's lowest, with those under 50 cm⁻¹ raised to that, and ideal gases with their full entropy. There's no tunnelling, and equivalent paths count once. Diffusion and a molecule's landing in its adsorbed state are assumed to have no barrier. An atom joins or leaves a solid, with no barrier, as a bare adatom. On a flat face a lone one usually lies well above the solid, so the last ligand may leave more easily at a real step or island. A metal atom can also do so with one of the face's O, as at a kink, and in a further run with one halogen. Either can give etching, which may or may not be real. Where DFT's layers of a compound film's own elements, or of Al or Zn, gather into islands, atoms also pass straight between those and the solids, which can speed etching as well as growth, though a step's values are a lone adatom's. Other atoms first have to leave theirs.", "simulation": "Our own mean-field rate equations, with 15 sites a nm² and nothing fitted to measurements, ran from the clean face for up to 100 cycles. Residues can go on building up for thousands, so even a growth that isn't marked as still changing may later fall, or stop. By-products never return, one with a metal, Si or B but no C or H leaves no faster than its vapour pressure in that functional allows (where it isn't also a reactant, and the calculated solids and 100 Pa of O2 can make it up; RPBE's is often many powers of ten above the others', and can give false etching), and the face keeps its structure. In a cycle, residues stay on top and block the face, and a solid that their chemical potentials favour is only noted. The precursor was also run by itself, on the steps that all its cycles on this face share, and once more with its metal's carbides, nitrides, oxides and phosphides free to grow and one atomic layer of the film within reach. Any carbon of its own can also become graphite, with no barrier, in a third such run, and in no other. In those three its own O, and its N except on a nitride, are crowded as its other fragments are. No other solid has a surface of its own, so the model can miss the growth of an oxide that ends a real window. The cycles ended sooner only where they repeated exactly, or were very slow to integrate. Any others are marked as still changing if their deposit varied by over 5% plus 0.005 atoms a nm² in the last 30, unless they swing. A swing's mean can depend on the time steps. Bare foreign adatoms that are under 1e-20 a site name no solid, unless the face also holds islands of them, or bare carbon chains.", "crowding": "A fragment's binding weakens as in DFT's layers of it, or of one with the same two or more atoms other than H, and steeply beyond the densest, which a small cell can make too sharp for a large ligand. Any other, and NH3, is raised by the layer's spreading pressure times its van der Waals footprint, and if it's volatile by at most its binding. Any attraction in DFT's layers is left out, unless single atoms gather into islands. A gas with a calculated vapour pressure counts as volatile above 1e-4 Pa, a sharp switch that can itself start or stop the growth. Only this cycle's own layers lend their curves, so another cycle on this face may crowd the same fragment differently. A molecule that may lie on top of the layer takes almost no room, so one that evaporates slowly can pile up past a layer. A metal complex's saddle is raised as its reactants are, and any other by the mean of its two sides. There are no hydrogen bonds between unlike species, so NH3 and H2O are hindered too much. In 5678 of our rev-vdW-DF2 calculations of a fragment or a saddle in a layer of another, made after this rule was chosen, the mean rise was 0.52 eV, and 0.80 eV by this rule, whose mean error was 0.50 eV (77% of the rises' mean size). 40% of those layers were of O, CO, Cl or F, and 75% on pure metals. A full layer can jam, since a step's products need their whole size in it, which can give a false lack of growth. Growth can be very sensitive to those sizes: making one residue 7% smaller cut one cycle's a hundredfold, and giving fragments that differ only in H their own sizes, in place of one, moved some onsets by over 200 K, in several functionals alike. The model also assumes that H crowds only H, that bare metal atoms crowd only each other, that a co-reactant's own O, N, halogen, Si, B, Al or Zn species crowd only each other (but for O beside a halide or oxide precursor), and that all the rest crowd each other. In DFT's layers those groups do crowd each other. The assumption stands in for a real layer's defects and for reactions on top of it, so the groups' amounts can add up to more than a real face holds. One further run has a single group. Where a layer was calculated in two cells, and its lone fragment binds more strongly in the wider one than in the narrower, that gain is left out, as is any smaller repulsion. Here an adsorbed metal atom with two or more O and nothing else is crowded as those O are, since by its footprint it would take the place of a layer of O. DFT's few cells of such oxides among O crowd them less than that, so their escape may be underestimated."}, "checks_against_measurements": ["This model missed our pass mark against published processes (70% of each outcome right, and temperatures within 50 K, better than guessing their median and 75% in order). So did an earlier version, whose cases guided its changes. It ran at its own doses, on flat faces, and is fitted to no case, but wasn't built blind to any. Growth counted, self-limited or not, at any temperature that the paper tried, unless one foreign solid stayed favoured. The figures are rev-vdW-DF2's. Its new cases are too few for a pass. Of 6 processes that grew the metal, it grew it in 3, but all of those are just old cases with one more dose. In 6 that grew an oxide or a nitride, it grew no metal, but nothing else either. For 7 precursors, its temperatures of decomposition were a mean 219 K from the published ones (42% of the absolute temperature; +162 K with its sign), or 120 K (23%; +40 K) if their carbon can become graphite, against 85 K for guessing their median. Many of the published ones are only upper bounds, and one is disputed. On the old cases, which are no test of the changes, it grew the metal in 19 of the 24 that did (RPBE in 4, and rev-vdW-DF2 in 2 if every adsorbate crowds every other), and wrongly in 3 of the 11 that didn't. It was off by 78 K (16%; +58 K) in 18 lowest reported temperatures of growth, against 47 K for guessing, and by 267 K (50%; +255 K) in 8 of decomposition, or 126 K (24%; +37 K) with graphite, against 86 K. Temperatures outside 50 to 650 °C count as those ends, and without graphite 9 of the 15 precursors didn't decompose below 650 °C. Most of the processes that grew the metal burn the ligands of Ru, Rh or Ir, and none confirms the model's growth from a chloride, or of a silicide or an aluminide.", "The model also missed our pass mark on published processes for Co, Cu, Ni, Pt, W and four nitrides, with no silicide or aluminide among them. They were listed beforehand, but the model was then changed after runs on closely related cycles, and a few weren't calculated. In rev-vdW-DF2 it grew the metal in 13 of 15 that did (7 if every adsorbate crowds every other, and 4 in RPBE), though two of those were only a Cu precursor's own decomposition. The count stayed at 13 until more of nitrogen's steps were added, which made it 14, but that came after these results had been seen, so the gain is no test. It grew the metal in just 2 of 12 more that had been set aside as poorer tests. It grew a conducting nitride in 2 of 10 that did, and only from 450 °C. Of 28 that gave an oxide, another nitride or nothing, it wrongly grew the conductor in 11 (4 with that crowding), and nothing in 14. With O₂ or O₃ as the only co-reactant, all 12 processes of Co, Cu, Ni and W really gave oxides, but it gave the metal in 7. It was off by a mean 122 K (23% of the absolute temperature; +89 K with its sign) in 11 lowest reported temperatures of growth, most of all on the nitrides, against 79 K for guessing their median. In 11 temperatures of decomposition, many only bounds and none on Cu or Ni, it was off by 264 K (51%; +264 K), or 135 K (26%; +84 K) with graphite, against 66 K. Those figures count as 650 °C the 2 that didn't grow below that, and the 7 that didn't decompose (1 with graphite).", "Against the tabulated enthalpies of 26 whole reactions of 12 precursors (halides, carbonyls and RuO₄), for each molecule of precursor, the mean absolute error was 1.57 eV (47% of the mean size) in rev-vdW-DF2, 1.59 (47%) in r²SCAN+rVV10, 1.94 (57%) in optB88-vdW and 1.76 (52%) in RPBE. Every one was too far uphill in every method, so the methods' spread doesn't show this error. VASP repeated three of them in all but RPBE, and was a further 0.05 to 0.36 eV uphill (2% to 13% of the error). In rev-vdW-DF2, 93 differences between them of over 0.3 eV (5.1 on average) were 15% off, and 95% had the right sign. So rev-vdW-DF2 missed our pass mark (0.5 eV and 15%). For 3 that burn two precursors' ligands, the mean absolute error was 5.53 eV (8.9% of the mean size) in rev-vdW-DF2, 4.46 (7.1%) in r²SCAN+rVV10, 5.67 (9.1%) in optB88-vdW and 4.88 (7.8%) in RPBE. So rev-vdW-DF2 missed our pass mark (the same).", "Against 15 barriers of small molecules on Ru, Rh, Ir and NiAl, derived from measurements (three are those of functionals that match molecular beams, one of them RPBE), the mean absolute error was 0.41 eV (46% of the mean size) in rev-vdW-DF2, 0.50 (55%) in r²SCAN+rVV10, 0.35 (39%) in optB88-vdW and 0.16 (18%) in RPBE. On average rev-vdW-DF2 put the 7 from the gas 0.56 eV (77%) too low, the 5 splittings on the surface 0.29 eV (31%) too low and the 3 recombinations 0.28 eV (22%) too high. In rev-vdW-DF2, 29 differences between them of over 0.2 eV (0.87 on average) were 58% off, and 86% had the right sign. So rev-vdW-DF2 missed our pass mark (0.2 eV and 25%, with differences under 50% off and 85% right in sign). RPBE met it. Trends between faces are barely tested. No measured case had a halogen, a precursor or a large ligand, or was on Mo or a silicide.", "Against 9 binding energies of H, O and small molecules on Ru, Rh and Ir, derived from measurements, the mean absolute error was 0.33 eV (29% of the mean size) in rev-vdW-DF2, 0.49 (43%) in r²SCAN+rVV10, 0.33 (29%) in optB88-vdW and 0.29 (25%) in RPBE. In rev-vdW-DF2, all of them were too strong. RPBE's error is mostly that of NH₃ and two alkanes, which it binds too weakly or not at all. In rev-vdW-DF2, 7 differences between them of over 0.2 eV (0.61 on average) were 25% off, and 100% had the right sign. So rev-vdW-DF2 missed our pass mark (0.2 eV and 25%, with differences under 50% off and 85% right in sign). Trends between faces are barely tested. No measured case had a halogen, a precursor or a large ligand, or was on Mo or a compound."], "this_network": {"fragments": 111, "steps": {"with a saddle": 208, "with an estimated top": 1, "dropped, since a fragment of theirs falls apart by itself": 2}, "layers": 18}, "how_steps_are_given": "Each functional's list is the reaction energy and the barrier (electronic, in eV), and log10 of the rate constant per second at 200, 300 and 400 °C. All are for the bare face, and count from reactants that lie apart, so crowding changes them. A rate is the constant times each reactant's coverage, and a landing's is for one site at its dose's pressure. The bonds and the prefactor are rev-vdW-DF2's, and the prefactor goes with the electronic barrier at 300 °C. The lists of fastest steps rank only scissions, chosen transfers and desorption, and not additions or most other reverse steps, which may be faster.", "cycle": {"simulation": "rev-vdW-DF2's at 400 °C", "outcome": "self-limited growth", "its last cycle's balance for each Mo atom, to two figures, without traces but with side reactions, which an endless supply of gas can make huge": "Mo((CH3)3CN)2(N(CH3)2)2(g) + 5.3e+06 O3(g) → Mo(s) + 1.9 CH3C(CH2)CH3(g) + 0.16 CH3NCH2(g) + 3.8 CO2(g) + 0.23 CO(g) + 2.5 H2(g) + 1.9 N2(g) + 7.9e+06 O2(g) + 4.4 H2O(g)", "doubt": "For its gases to leave at 400 °C, the model's crowding has to weaken their binding: O2's by at least 5.1 eV. On a real face they may stay, or react in another way.", "route": "One closed route along that cycle's net flows, for one unit of Mo. Others run beside it, so its net reaction needn't be the balance. On balance this route takes up no H2.", "net": {"reaction": "Mo((CH3)3CN)2(N(CH3)2)2(g) + 8/3 O3(g) → Mo(s) + 2 CH3C(CH2)CH3(g) + 4 CO2(g) + 7 H2(g) + 2 N2(g)", "electronic energy, and free energy at 200, 300 and 400 °C with each gas at 1 bar, in eV": {"rev-vdW-DF2": [-15.53, -24.21, -25.7, -27.2], "r²SCAN+rVV10": [-16.01, -24.68, -26.17, -27.68], "optB88-vdW": [-15.72, -24.4, -25.89, -27.4], "RPBE": [-17.17, -25.85, -27.34, -28.85]}, "agreement": "The functionals agree on the sign at 300 °C, where they differ by up to 1.64 eV, or 6% of its mean size.", "by_other_methods": {"about": "Enthalpy at 298 K, partly from measurement. The gases and the solid's free atoms are in each method, in Gaussians, with rev-vdW-DF2's vibrations. The atoms condense by their elements' measured enthalpies of sublimation (CRC Handbook, 2000), and a compound forms from its elements in rev-vdW-DF2. It has no spin–orbit coupling, whose lowering of a heavy atom would put deposition further downhill. No rate or simulation uses it. Against the tabulated enthalpies of 12 reductions of gaseous halides and oxides by H₂, the mean absolute error was 0.46 eV (20% of the mean size) in ωB97M-V, 0.55 (23%) in ωB97M(2) and 0.35 (15%) in CCSD(T). So ωB97M-V missed our pass mark (0.5 eV and 15%). On the 26 reactions by which the slabs' methods were checked, the mean absolute error was 0.72 eV (21% of the mean size) in ωB97M-V, 0.85 (25%) in ωB97M(2) and 0.32 (9.4%) in CCSD(T). On the 3 that burn ligands, the mean absolute error was 1.68 eV (2.7% of the mean size) in ωB97M-V, 1.68 (2.7%) in ωB97M(2) and 0.32 (2.1%) in CCSD(T) (on the 1 that gave a value). No scored case had Rh or Ir.", "enthalpy_at_25_°C_eV": {"ωB97M-V": -20.69, "ωB97M(2)": -19.97}}}, "doses": [{"dose": "Mo((CH3)3CN)2(N(CH3)2)2", "sum": "Mo((CH3)3CN)2(N(CH3)2)2(g) → Mo(s) + 2 CH3C(CH2)CH3(g) + 7 H2(g) + 2 N2(g) + 2 C2*", "steps": [{"step": "Mo((CH3)3CN)2(N(CH3)2)2(g) → Mo((CH3)3CN)2(N(CH3)2)2*", "rev-vdW-DF2": [-4.77, 0.0, 3.7, 3.6, 3.6], "r²SCAN+rVV10": [-5.59, 0.0, 3.7, 3.6, 3.6], "optB88-vdW": [-4.68, 0.0, 3.7, 3.6, 3.6], "RPBE": [-0.34, 0.0, -3.6, -4.3, -4.7]}, {"step": "Mo((CH3)3CN)2(N(CH3)2)2* → Mo((CH3)3CN)2(CH3NCH2)(N(CH3)2)* + H*", "rev-vdW-DF2": [-0.84, 0.12, 12.4, 12.5, 12.5], "r²SCAN+rVV10": [-0.9, 0.13, 12.3, 12.4, 12.5], "optB88-vdW": [-0.79, 0.18, 11.8, 12.0, 12.1], "RPBE": [-0.71, 0.14, 12.2, 12.3, 12.4], "bonds_at_the_saddle": "C–H 1.47 Å", "log10_prefactor": 13.5}, {"step": "Mo((CH3)3CN)2(CH3NCH2)(N(CH3)2)* → Mo((CH3)3CN)2(N(CH3)2)* + CH3NCH2*", "rev-vdW-DF2": [-1.24, 0.16, 10.7, 11.0, 11.2], "r²SCAN+rVV10": [-1.22, 0.13, 11.0, 11.2, 11.4], "optB88-vdW": [-1.33, 0.16, 10.7, 11.0, 11.2], "RPBE": [-2.09, 0.05, 11.9, 12.0, 12.1], "bonds_at_the_saddle": "Mo–N 2.81 Å", "log10_prefactor": 12.4}, {"step": "Mo((CH3)3CN)2(N(CH3)2)* → Mo((CH3)3CN)2* + N(CH3)2*", "rev-vdW-DF2": [-0.87, 0.11, 12.4, 12.6, 12.7], "r²SCAN+rVV10": [-1.09, 0.09, 12.6, 12.7, 12.8], "optB88-vdW": [-0.73, 0.13, 12.2, 12.4, 12.6], "RPBE": [-0.65, 0.05, 13.0, 13.1, 13.1], "bonds_at_the_saddle": "Mo–N 2.70 Å", "log10_prefactor": 13.5}, {"step": "Mo((CH3)3CN)2* → Mo(CH3C(CH2)(CH3)N)((CH3)3CN)* + H*", "rev-vdW-DF2": [-0.08, 0.75, 6.7, 7.8, 8.6], "r²SCAN+rVV10": [-0.1, 0.83, 5.9, 7.1, 8.0], "optB88-vdW": [-0.09, 0.82, 6.0, 7.2, 8.1], "RPBE": [-0.04, 0.85, 5.7, 7.0, 7.9], "bonds_at_the_saddle": "C–H 1.61 Å", "log10_prefactor": 14.4}, {"step": "Mo(CH3C(CH2)(CH3)N)((CH3)3CN)* → Mo((CH3)3CN)* + CH3C(CH2)(CH3)N*", "rev-vdW-DF2": [0.6, 1.22, 0.4, 2.6, 4.2], "r²SCAN+rVV10": [0.59, 1.28, -0.2, 2.1, 3.7], "optB88-vdW": [0.71, 1.26, 0.0, 2.3, 3.9], "RPBE": [0.78, 1.29, -0.3, 2.0, 3.6], "bonds_at_the_saddle": "Mo–N 3.15 Å", "log10_prefactor": 13.4}, {"step": "N(CH3)2* → CH3NCH2* + H*", "rev-vdW-DF2": [-0.3, 0.61, 7.2, 8.2, 8.8], "r²SCAN+rVV10": [-0.33, 0.66, 6.7, 7.7, 8.5], "optB88-vdW": [-0.26, 0.68, 6.5, 7.6, 8.4], "RPBE": [-0.24, 0.64, 6.9, 7.9, 8.6], "bonds_at_the_saddle": "C–H 1.55 Å", "log10_prefactor": 13.6}, {"step": "CH3NCH2* → CH3NCH* + H*", "times": "2", "rev-vdW-DF2": [-0.12, 0.51, 9.1, 9.9, 10.4], "r²SCAN+rVV10": [-0.21, 0.52, 9.0, 9.8, 10.3], "optB88-vdW": [-0.04, 0.55, 8.7, 9.5, 10.1], "RPBE": [0.03, 0.49, 9.3, 10.1, 10.5], "bonds_at_the_saddle": "C–H 1.62 Å", "log10_prefactor": 14.3}, {"step": "CH3NCH* → CH3NC* + H*", "times": "2", "rev-vdW-DF2": [-0.39, 0.32, 10.4, 10.8, 11.1], "r²SCAN+rVV10": [-0.42, 0.34, 10.2, 10.7, 11.0], "optB88-vdW": [-0.38, 0.37, 9.9, 10.4, 10.8], "RPBE": [-0.42, 0.34, 10.2, 10.7, 11.0], "bonds_at_the_saddle": "C–H 1.44 Å", "log10_prefactor": 13.7}, {"step": "CH3NC* → CH2NC* + H*", "times": "2", "rev-vdW-DF2": [-0.07, 0.69, 6.4, 7.5, 8.2], "r²SCAN+rVV10": [-0.15, 0.68, 6.6, 7.6, 8.3], "optB88-vdW": [-0.03, 0.78, 5.5, 6.7, 7.6], "RPBE": [0.06, 0.85, 4.8, 6.1, 7.1], "bonds_at_the_saddle": "C–H 1.49 Å", "log10_prefactor": 13.6}, {"step": "CH2NC* → CHNC* + H*", "times": "2", "rev-vdW-DF2": [-0.32, 0.39, 10.1, 10.6, 10.9], "r²SCAN+rVV10": [-0.38, 0.38, 10.1, 10.6, 11.0], "optB88-vdW": [-0.3, 0.44, 9.6, 10.1, 10.6], "RPBE": [-0.4, 0.35, 10.5, 10.9, 11.2], "bonds_at_the_saddle": "C–H 1.51 Å", "log10_prefactor": 14.0}, {"step": "CHNC* → CN* + CH*", "times": "2", "rev-vdW-DF2": [-0.98, 0.66, 6.6, 7.7, 8.6], "r²SCAN+rVV10": [-1.08, 0.63, 6.9, 8.0, 8.8], "optB88-vdW": [-0.92, 0.7, 6.1, 7.3, 8.2], "RPBE": [-0.73, 0.83, 4.8, 6.2, 7.3], "bonds_at_the_saddle": "N–C 1.79 Å", "log10_prefactor": 13.5}, {"step": "CN* → C* + N*", "times": "2", "rev-vdW-DF2": [-0.18, 0.78, 5.0, 6.4, 7.4], "r²SCAN+rVV10": [-0.16, 0.86, 4.1, 5.7, 6.8], "optB88-vdW": [-0.2, 0.79, 5.0, 6.4, 7.4], "RPBE": [-0.17, 0.79, 4.9, 6.3, 7.3], "bonds_at_the_saddle": "C–N 1.98 Å", "log10_prefactor": 13.3}, {"step": "CH* → C* + H*", "times": "2", "rev-vdW-DF2": [0.03, 0.78, 6.3, 7.5, 8.4], "r²SCAN+rVV10": [-0.04, 0.78, 6.2, 7.5, 8.4], "optB88-vdW": [0.02, 0.84, 5.6, 7.0, 7.9], "RPBE": [0.0, 0.78, 6.3, 7.5, 8.4], "bonds_at_the_saddle": "C–H 1.49 Å", "log10_prefactor": 14.4}, {"step": "CH3C(CH2)(CH3)N* → CH3C(CH2)CH3* + N*", "times": "2", "rev-vdW-DF2": [-0.6, 0.42, 9.0, 9.8, 10.3], "r²SCAN+rVV10": [-0.61, 0.48, 8.4, 9.3, 9.9], "optB88-vdW": [-0.6, 0.4, 9.2, 10.0, 10.5], "RPBE": [-0.64, 0.36, 9.7, 10.4, 10.8], "bonds_at_the_saddle": "C–N 2.02 Å", "log10_prefactor": 13.5}, {"step": "CH3C(CH2)CH3* → CH3C(CH2)CH3(g)", "times": "2", "rev-vdW-DF2": [1.38, 1.38, 2.6, 5.2, 7.0], "r²SCAN+rVV10": [1.63, 1.63, -0.1, 3.0, 5.1], "optB88-vdW": [1.32, 1.32, 3.3, 5.7, 7.4], "RPBE": [0.14, 0.14, 13.0, 13.1, 13.1], "log10_prefactor": 17.3}, {"step": "2 N* → N2*", "times": "2", "rev-vdW-DF2": [1.75, 1.91, -6.9, -3.4, -0.9], "r²SCAN+rVV10": [1.78, 1.98, -7.8, -4.1, -1.5], "optB88-vdW": [1.78, 1.94, -7.2, -3.7, -1.1], "RPBE": [1.71, 1.89, -6.8, -3.3, -0.8], "bonds_at_the_saddle": "N–N 1.68 Å", "log10_prefactor": 13.3}, {"step": "N2* → N2(g)", "times": "2", "rev-vdW-DF2": [1.41, 1.41, 1.6, 4.1, 5.9], "r²SCAN+rVV10": [1.54, 1.54, 0.1, 2.9, 4.9], "optB88-vdW": [1.26, 1.26, 3.2, 5.4, 7.0], "RPBE": [0.43, 0.43, 12.0, 12.7, 13.1], "log10_prefactor": 16.5}, {"step": "2 H* → H2*", "times": "7", "rev-vdW-DF2": [0.9, 1.0, 2.9, 4.7, 6.0], "r²SCAN+rVV10": [1.05, 1.12, 1.6, 3.7, 5.1], "optB88-vdW": [0.91, 1.03, 2.6, 4.5, 5.8], "RPBE": [0.9, 1.0, 2.9, 4.7, 6.0], "bonds_at_the_saddle": "H–H 1.21 Å", "log10_prefactor": 13.5}, {"step": "H2* → H2(g)", "times": "7", "rev-vdW-DF2": [0.22, 0.22, 12.4, 12.7, 12.9], "r²SCAN+rVV10": [0.3, 0.3, 11.6, 12.0, 12.3], "optB88-vdW": [0.19, 0.19, 12.8, 13.0, 13.1], "RPBE": [0.03, 0.03, 13.0, 13.1, 13.1], "log10_prefactor": 14.7}, {"step": "MoO((CH3)3CN)* → MoO* + (CH3)3CN*", "rev-vdW-DF2": [0.72, 1.2, 0.1, 2.3, 3.9], "r²SCAN+rVV10": [0.81, 1.31, -1.0, 1.4, 3.1], "optB88-vdW": [0.75, 1.18, 0.3, 2.5, 4.0], "RPBE": [0.73, 1.15, 0.6, 2.7, 4.2], "bonds_at_the_saddle": "Mo–N 3.19 Å", "log10_prefactor": 12.9}, {"step": "(CH3)3CN* → CH3C(CH2)(CH3)N* + H*", "rev-vdW-DF2": [-0.18, 0.64, 7.3, 8.2, 8.8], "r²SCAN+rVV10": [-0.28, 0.65, 7.2, 8.1, 8.7], "optB88-vdW": [-0.11, 0.73, 6.3, 7.4, 8.1], "RPBE": [-0.01, 0.81, 5.5, 6.7, 7.6], "bonds_at_the_saddle": "C–H 1.54 Å", "log10_prefactor": 13.8}, {"step": "MoO* → Mo(s) + O*, as at a kink, with no saddle by assumption", "reaction_energy_eV": {"rev-vdW-DF2": -0.01, "r²SCAN+rVV10": -0.02, "optB88-vdW": 0.01, "RPBE": 0.3}}, {"step": "Mo((CH3)3CN)* + O* → MoO((CH3)3CN)*", "rev-vdW-DF2": [-0.66, 0.53, 7.0, 8.0, 8.7], "r²SCAN+rVV10": [-0.71, 0.62, 6.1, 7.3, 8.1], "optB88-vdW": [-0.68, 0.47, 7.6, 8.5, 9.2], "RPBE": [-0.73, 0.2, 10.5, 10.9, 11.2], "bonds_at_the_saddle": "Mo–O 2.94 Å", "log10_prefactor": 12.7}, {"step": "C* + O* → CO*", "times": "2", "rev-vdW-DF2": [0.9, 1.55, -2.9, -0.1, 1.9], "r²SCAN+rVV10": [0.99, 1.65, -4.0, -1.0, 1.2], "optB88-vdW": [0.9, 1.55, -3.0, -0.1, 1.9], "RPBE": [0.62, 1.44, -1.8, 0.8, 2.7], "bonds_at_the_saddle": "C–O 1.76 Å", "log10_prefactor": 13.5}, {"step": "CO* + C* → CCO*", "times": "2", "rev-vdW-DF2": [-0.58, 0.14, 10.9, 11.2, 11.4], "r²SCAN+rVV10": [-0.63, 0.12, 11.2, 11.4, 11.6], "optB88-vdW": [-0.54, 0.15, 10.9, 11.2, 11.4], "RPBE": [-0.52, 0.14, 11.0, 11.3, 11.5], "bonds_at_the_saddle": "C–C 2.15 Å", "log10_prefactor": 12.5}, {"step": "CCO* → C2* + O*", "times": "2", "rev-vdW-DF2": [-1.1, 0.66, 6.5, 7.6, 8.5], "r²SCAN+rVV10": [-1.18, 0.64, 6.6, 7.8, 8.6], "optB88-vdW": [-1.12, 0.63, 6.7, 7.9, 8.7], "RPBE": [-0.87, 0.75, 5.5, 6.8, 7.8], "bonds_at_the_saddle": "C–O 1.70 Å", "log10_prefactor": 13.4}]}, {"dose": "O3", "sum": "8/3 O3(g) + 2 C2* → 4 CO2(g)", "steps": [{"step": "O3(g) → 3 O*", "times": "8/3", "note": "No minimum was found for O3*, whose pieces stand for it.", "rev-vdW-DF2": [-12.58, 0.0, 5.1, 5.0, 5.0], "r²SCAN+rVV10": [-13.39, 0.0, 5.1, 5.0, 5.0], "optB88-vdW": [-12.69, 0.0, 5.1, 5.0, 5.0], "RPBE": [-11.01, 0.0, 5.1, 5.0, 5.0]}, {"step": "C2* + O* → CCO*", "times": "2", "rev-vdW-DF2": [1.1, 1.76, -5.7, -2.5, -0.2], "r²SCAN+rVV10": [1.18, 1.82, -6.4, -3.0, -0.7], "optB88-vdW": [1.12, 1.76, -5.7, -2.5, -0.2], "RPBE": [0.87, 1.62, -4.3, -1.2, 0.9], "bonds_at_the_saddle": "C–O 1.70 Å", "log10_prefactor": 13.0}, {"step": "CCO* → CO* + C*", "times": "2", "rev-vdW-DF2": [0.58, 0.72, 5.8, 7.1, 8.0], "r²SCAN+rVV10": [0.63, 0.75, 5.5, 6.9, 7.8], "optB88-vdW": [0.54, 0.69, 6.2, 7.4, 8.3], "RPBE": [0.52, 0.65, 6.6, 7.7, 8.6], "bonds_at_the_saddle": "C–C 2.15 Å", "log10_prefactor": 13.5}, {"step": "C* + O* → CO*", "times": "2", "values": "as above"}, {"step": "CO* + O* → CO2*", "times": "4", "rev-vdW-DF2": [0.59, 1.16, 0.4, 2.6, 4.1], "r²SCAN+rVV10": [0.58, 1.12, 0.9, 2.9, 4.4], "optB88-vdW": [0.52, 1.18, 0.2, 2.4, 4.0], "RPBE": [0.25, 1.17, 0.3, 2.5, 4.0], "bonds_at_the_saddle": "O–C 1.57 Å", "log10_prefactor": 12.8}, {"step": "CO2* → CO2(g)", "times": "4", "rev-vdW-DF2": [2.0, 2.0, -4.9, -1.3, 1.3], "r²SCAN+rVV10": [2.23, 2.23, -7.4, -3.3, -0.4], "optB88-vdW": [2.03, 2.03, -5.2, -1.5, 1.1], "RPBE": [1.29, 1.29, 2.6, 5.0, 6.6], "log10_prefactor": 16.4}]}]}, "competing_reactions": {"fastest_steps_of_each_reactant_and_ligand": {"Mo((CH3)3CN)2(N(CH3)2)2*": [{"step": "Mo((CH3)3CN)2(N(CH3)2)2* + H* → Mo((CH3)3CN)2(N(CH3)2)* + HN(CH3)2*", "note": "Its top isn't a converged saddle, but is held where a learned potential's was.", "rev-vdW-DF2": [-1.17, 0.0, 13.0, 13.1, 13.1], "r²SCAN+rVV10": [-1.02, 0.0, 13.0, 13.1, 13.1], "optB88-vdW": [-1.26, 0.08, 12.5, 12.6, 12.6], "RPBE": [-2.31, 0.0, 13.0, 13.1, 13.1], "log10_prefactor": 13.1}, {"step": "Mo((CH3)3CN)2(N(CH3)2)2* → Mo((CH3)3CN)2(CH3NCH2)(N(CH3)2)* + H*", "values": "as above"}, {"step": "Mo((CH3)3CN)2(N(CH3)2)2* → Mo((CH3)3CN)(N(CH3)2)2* + (CH3)3CN*", "rev-vdW-DF2": [-1.7, 0.15, 10.8, 11.2, 11.5], "r²SCAN+rVV10": [-1.6, 0.2, 10.3, 10.8, 11.1], "optB88-vdW": [-1.74, 0.09, 11.5, 11.8, 11.9], "RPBE": [-2.6, 0.02, 12.3, 12.4, 12.5], "bonds_at_the_saddle": "Mo–N 2.60 Å", "log10_prefactor": 12.5}, {"step": "Mo((CH3)3CN)2(N(CH3)2)2* → Mo((CH3)3CN)2(N(CH3)2)2(g)", "rev-vdW-DF2": [4.77, 4.77, -26.9, -17.9, -11.7], "r²SCAN+rVV10": [5.59, 5.59, -35.5, -25.1, -17.8], "optB88-vdW": [4.68, 4.68, -25.9, -17.2, -11.1], "RPBE": [0.34, 0.34, 13.0, 13.1, 13.1], "log10_prefactor": 24.0}], "H2*": [{"step": "H2* → H2(g)", "values": "as above"}, {"step": "H2* → 2 H*", "rev-vdW-DF2": [-0.9, 0.1, 12.6, 12.6, 12.7], "r²SCAN+rVV10": [-1.05, 0.07, 12.9, 12.9, 12.9], "optB88-vdW": [-0.91, 0.12, 12.4, 12.5, 12.5], "RPBE": [-0.9, 0.1, 12.6, 12.6, 12.7], "bonds_at_the_saddle": "H–H 1.21 Å", "log10_prefactor": 13.5}], "(CH3)3CN*": [{"step": "(CH3)3CN* → CH3C(CH2)(CH3)N* + H*", "values": "as above"}, {"step": "(CH3)3CN* + O* → CH3C(CH2)(CH3)N* + OH*", "rev-vdW-DF2": [0.44, 1.02, 3.0, 4.6, 5.8], "r²SCAN+rVV10": [0.36, 1.04, 2.8, 4.5, 5.7], "optB88-vdW": [0.49, 1.07, 2.4, 4.2, 5.4], "RPBE": [0.39, 1.02, 3.1, 4.7, 5.8], "bonds_at_the_saddle": "C–H 1.48 Å, H–O 1.25 Å", "log10_prefactor": 13.6}], "N(CH3)2*": [{"step": "N(CH3)2* → CH3NCH2* + H*", "values": "as above"}]}, "the_precursor_alone": {"about": "One dose and purge of the precursor on the clean face at 400 °C, in rev-vdW-DF2's simulation.", "gases_given_off_less_taken_up_per_nm2": {"H2(g)": 19, "N2(g)": 5.0, "CH3C(CH2)CH3(g)": 4.9, "Mo((CH3)3CN)2(N(CH3)2)2(g)": -2.6, "CH3NCH2(g)": 0.34, "HN(CH3)2(g)": 0.081}, "left_on_each_nm2": {"C2*": 5.6, "Mo*": 0.97, "N*": 0.21, "C*": 0.059}, "one_of_its_routes": "Mo((CH3)3CN)2(N(CH3)2)2(g) → Mo(s) + 2 CH3C(CH2)CH3(g) + 7 H2(g) + 2 N2(g) + 2 C2*", "steps": [{"step": "Mo((CH3)3CN)2(N(CH3)2)2(g) → Mo((CH3)3CN)2(N(CH3)2)2*", "values": "as above"}, {"step": "Mo((CH3)3CN)2(N(CH3)2)2* → Mo((CH3)3CN)2(CH3NCH2)(N(CH3)2)* + H*", "values": "as above"}, {"step": "Mo((CH3)3CN)2(CH3NCH2)(N(CH3)2)* → Mo((CH3)3CN)2(N(CH3)2)* + CH3NCH2*", "values": "as above"}, {"step": "Mo((CH3)3CN)2(N(CH3)2)* → Mo((CH3)3CN)2* + N(CH3)2*", "values": "as above"}, {"step": "Mo((CH3)3CN)2* → Mo(CH3C(CH2)(CH3)N)((CH3)3CN)* + H*", "values": "as above"}, {"step": "Mo(CH3C(CH2)(CH3)N)((CH3)3CN)* → Mo((CH3)3CN)* + CH3C(CH2)(CH3)N*", "values": "as above"}, {"step": "Mo((CH3)3CN)* → Mo(CH3C(CH2)(CH3)N)* + H*", "rev-vdW-DF2": [-0.09, 0.8, 5.7, 6.9, 7.8], "r²SCAN+rVV10": [-0.18, 0.87, 5.0, 6.3, 7.3], "optB88-vdW": [-0.02, 0.88, 4.9, 6.2, 7.2], "RPBE": [0.05, 0.91, 4.5, 6.0, 7.0], "bonds_at_the_saddle": "C–H 1.63 Å", "log10_prefactor": 14.0}, {"step": "Mo(CH3C(CH2)(CH3)N)* → Mo* + CH3C(CH2)(CH3)N*", "rev-vdW-DF2": [0.17, 0.8, 4.7, 6.2, 7.2], "r²SCAN+rVV10": [0.24, 0.92, 3.5, 5.2, 6.4], "optB88-vdW": [0.18, 0.75, 5.3, 6.7, 7.6], "RPBE": [0.41, 0.86, 4.2, 5.7, 6.8], "bonds_at_the_saddle": "Mo–N 2.99 Å", "log10_prefactor": 13.3}, {"step": "CH3C(CH2)(CH3)N* → CH3C(CH2)CH3* + N*", "times": "2", "values": "as above"}, {"step": "CH3C(CH2)CH3* → CH3C(CH2)CH3(g)", "times": "2", "values": "as above"}, {"step": "N(CH3)2* → CH3NCH2* + H*", "values": "as above"}, {"step": "CH3NCH2* → CH3NCH* + H*", "times": "2", "values": "as above"}, {"step": "CH3NCH* → CH3NC* + H*", "times": "2", "values": "as above"}, {"step": "CH3NC* → CH2NC* + H*", "times": "2", "values": "as above"}, {"step": "CH2NC* → CHNC* + H*", "times": "2", "values": "as above"}, {"step": "CHNC* → CN* + CH*", "times": "2", "values": "as above"}, {"step": "CN* → C* + N*", "times": "2", "values": "as above"}, {"step": "CH* → C* + H*", "times": "2", "values": "as above"}, {"step": "2 C* → C2*", "times": "2", "rev-vdW-DF2": [-0.78, 1.27, -0.8, 1.6, 3.3], "r²SCAN+rVV10": [-0.82, 1.28, -0.8, 1.6, 3.2], "optB88-vdW": [-0.76, 1.18, 0.2, 2.4, 4.0], "RPBE": [-0.76, 1.16, 0.5, 2.6, 4.2], "bonds_at_the_saddle": "C–C 3.21 Å", "log10_prefactor": 12.8}, {"step": "2 H* → H2*", "times": "7", "values": "as above"}, {"step": "H2* → H2(g)", "times": "7", "values": "as above"}, {"step": "2 N* → N2*", "times": "2", "values": "as above"}, {"step": "N2* → N2(g)", "times": "2", "values": "as above"}, {"step": "Mo* → Mo(s)", "reaction_energy_eV": {"rev-vdW-DF2": -0.21, "r²SCAN+rVV10": -0.24, "optB88-vdW": -0.19, "RPBE": -0.17}}]}, "by_thermodynamics": {"about": "Each reactant's most favourable overall reaction by itself or with the film, whatever its rate, among the calculated solids and this network's gases, by rev-vdW-DF2's free energy at 300 °C.", "Mo((CH3)3CN)2(N(CH3)2)2": {"reaction": "31 Mo(s) + Mo((CH3)3CN)2(N(CH3)2)2(g) → 12 Mo2C(s) + 4 Mo2N(s) + 15 H2(g)", "electronic energy, and free energy at 200, 300 and 400 °C with each gas at 1 bar, in eV": {"rev-vdW-DF2": [-6.05, -17.39, -19.0, -20.66], "r²SCAN+rVV10": [-3.87, -15.22, -16.82, -18.49], "optB88-vdW": [-5.37, -16.71, -18.32, -19.98], "RPBE": [-0.88, -12.23, -13.83, -15.5]}, "agreement": "The functionals agree on the sign at 300 °C, where they differ by up to 5.17 eV, or 30% of its mean size."}, "O3": {"reaction": "3/2 Mo(s) + O3(g) → 3/2 MoO2(s)", "electronic energy, and free energy at 200, 300 and 400 °C with each gas at 1 bar, in eV": {"rev-vdW-DF2": [-10.72, -9.65, -9.43, -9.23], "r²SCAN+rVV10": [-11.53, -10.45, -10.24, -10.03], "optB88-vdW": [-11.21, -10.13, -9.92, -9.71], "RPBE": [-9.26, -8.18, -7.97, -7.76]}, "agreement": "The functionals agree on the sign at 300 °C, where they differ by up to 2.27 eV, or 24% of its mean size."}, "H2": "none"}, "decomposition_in_the_gas": {"method": "Single points in Gaussian bases in our DFT code, on PBE0-D3(BJ) structures, for the single steps that a search with the learned potential OrbMol-v2 found likeliest. Saddles have transition-state theory's rates, and bonds that break without one a ceiling, from rejoining at every collision. The rates are for 10 Pa of the vapour in 100 Pa of N2, and are forward ones alone, so less is lost where the products rejoin. Surfaces, chains and routes of several steps aren't counted, and can be far faster. Against 5 measured rates of silanes' and aluminium alkyls' eliminations at high pressure, the rates were off by a mean factor of 18.1 in ωB97M-V, 19.8 in PBE0-D3(BJ) and 86.0 in r²SCAN-D4. As free-energy barriers, in ωB97M-V, 8 differences between them of over 0.2 eV (0.68 on average) were 29% off, and 100% had the right sign. So ωB97M-V missed our pass mark (tenfold, with differences under 50% off and 85% right in sign). No transition metal's rate was checked, nor the slowing at low pressure. These rates aren't in the simulation.", "Mo((CH3)3CN)2(N(CH3)2)2": {"fastest_at_400_°C": "Mo((CH3)3CN)2(N(CH3)2)2 → Mo(CH3C(CH3)N)((CH3)3CN)(N(CH3)2)2 + CH3", "log10 of a ceiling on the calculated channels' forward rate per second at 200, 300 and 400 °C": {"ωB97M-V": [-6.4, -2.9, 0.1], "PBE0-D3(BJ)": [-5.2, -2.0, 0.5], "r²SCAN-D4": [-5.2, -1.6, 1.5], "ωB97M(2)": [-6.3, -3.0, -0.6]}}, "O3": {"fastest_at_400_°C": "O3 → O2 + O", "log10 of a ceiling on the calculated channels' forward rate per second at 200, 300 and 400 °C": {"ωB97M-V": [0.5, 1.8, 2.7], "PBE0-D3(BJ)": [0.5, 1.8, 2.7], "r²SCAN-D4": [-1.4, 0.2, 1.4], "ωB97M(2)": [0.3, 1.6, 2.5], "CCSD(T)": [-1.6, 0.1, 1.3]}}, "H2": {"fastest_at_400_°C": "H2 → 2 H", "log10 of a ceiling on the calculated channels' forward rate per second at 200, 300 and 400 °C": {"ωB97M-V": [-39.8, -31.6, -25.8], "PBE0-D3(BJ)": [-38.0, -30.1, -24.5], "r²SCAN-D4": [-39.4, -31.3, -25.6], "ωB97M(2)": [-39.8, -31.6, -25.8], "CCSD(T)": [-40.2, -31.9, -26.1]}}}}, "simulated_growth": {"about": "Simulated every 25 °C. Growth is the metal's atoms a nm² in the last cycle, and counts from 0.15. It's unlimited, as in chemical vapour deposition, if it's over 30 or if a dose of the precursor by itself still deposits over a quarter as much after 200 to 1,900 s of it, on the shared steps, which lack any traps or routes that this cycle's add. That deposit may then still be changing, by tenfold or more. What one reactant deposits otherwise is named at about that share, and etching is a net loss of the metal. Such rates assume an endless supply of gas. Self-limited growth needn't be saturated, since the cycle may clear the residues that stop a reactant by itself. A window is where growth is self-limited, the metal's share of the deposit is within 9 at.% of the film's, the precursor doesn't go on depositing with its residues, and no foreign solid is named. One is named only if it's favoured at the end of every dose (in unlimited growth, of the precursor's), among the elements and the incomplete set of compounds, nearly all binary, that were calculated. The face also has to hold over one atom a nm² of each of its foreign elements, even if only in whole ligands, so a solid may be favoured within a window too. Of several, the one that gains most for each of its atoms is named, though another may be more stable. All four functionals put every checked deposition from a halide, a carbonyl or RuO4 too far uphill, by about half of its enthalpy's mean size, so a lack of growth, or etching, may be false even where they agree.", "doubt": "The precursor's carbon has no sink in the model's main runs, so any that stays shuts the face, and limits the growth by assumption. A lack of deposition by the precursor alone, or a window's upper end, is therefore no sign that it's stable. In the other limit, if its carbon can also become graphite with no barrier, which may be too easy, the precursor alone first goes on depositing at 225 °C in rev-vdW-DF2. Only bare C atoms and chains become graphite, so any other fragments can jam the face, and delay that by over 100 K. MoO3 leaves as fast as its vapour pressure in the model allows at 625 to 650 °C in rev-vdW-DF2; 300 to 375 °C in RPBE. That rate is an upper bound, and the pressure can be several powers of ten off, so any etching, onset or end of growth there is unsure. At 325 °C in RPBE the cycles don't settle, but swing, and their mean is given. Such swings need the model's uniform layer, and may not be real. Up to 400 °C the film is etched as MoO3 in only some functionals (325 to 400 °C in RPBE), so that may be their error. At 325 °C that gas's vapour pressure is about 1e-17 Pa in rev-vdW-DF2, 1e-21 Pa in r²SCAN+rVV10, 1e-19 Pa in optB88-vdW and 1e-6 Pa in RPBE. Near or below the simulated amounts of O*, DFT's layers rebuild the face or react, so their saturation is unsure, and a real face may go on reacting. Whether rev-vdW-DF2 has a window rests on which adsorbates are assumed to crowd each other.", "rev-vdW-DF2": {"outcomes": {"50 to 300 °C": "no growth of Mo, with solid MoO2 favoured", "325 to 350 °C": "no growth of Mo", "375 to 650 °C": "self-limited growth"}, "°C": [100, 150, 200, 250, 300, 350, 400], "Mo in a cycle": [0, 0, 0, 0, 0, 0.14, 2.8], "Mo from the precursor alone, with no sink for its carbon": [0, 0.0072, 0, 0.026, 0, 0, 0], "Mo from the precursor alone, if its residues can form solids, and its carbon graphite, with no barrier": [0.0074, 0.011, 0.027, 0.59, 18, 35], "C left in broken ligands by its first dose": [7.8, 7.4, 5.5, 5.7, 6.4, 9.6, 11], "at_350_°C_where_the_cycles_give_no_growth": {"left_on_each_nm2": {"MoO2*": 3.2, "MoO((CH3)3CN)*": 2.2, "O*": 1.4}, "most_limiting_step": "Mo((CH3)3CN)* → Mo(CH3C(CH2)(CH3)N)* + H*, in the dose and purge of Mo((CH3)3CN)2(N(CH3)2)2. Its barrier on the bare face is 0.80 eV. Made ten times faster both ways, it raises the growth a few cycles later from 0.14 to 0.95, the most of 49 tried that pile up no residue. Over the last 20 of 200 more cycles the mean growth is 1 with that haste, and 0.14 without."}}, "r²SCAN+rVV10": {"outcomes": {"50 to 350 °C": "no growth of Mo, with solid MoO2 favoured", "375 to 650 °C": "self-limited growth"}, "°C": [100, 150, 200, 250, 300, 350, 400], "Mo in a cycle": [0, 0, 0, 0, 0, 0, 1.4], "Mo from the precursor alone, with no sink for its carbon": [0, 0.024, 0, 0.0097, 0.0096, 0, 0], "Mo from the precursor alone, if its residues can form solids, and its carbon graphite, with no barrier": [0, 0.021, 0.0061, 0.26, 2.3, 14, 58], "C left in broken ligands by its first dose": [7.9, 7.5, 4.6, 6.4, 6.5, 8.3, 11], "at_350_°C_where_the_cycles_give_no_growth": {"left_on_each_nm2": {"O*": 11, "MoO2*": 2.8}}}, "optB88-vdW": {"outcomes": {"50 to 400 °C": "no growth of Mo, with solid MoO2 favoured", "425 to 650 °C": "self-limited growth"}, "°C": [100, 150, 200, 250, 300, 350, 400], "Mo in a cycle": [0, 0, 0, 0, 0, 0, 0], "Mo from the precursor alone, with no sink for its carbon": [0, 0.025, 0, 0.029, 0.012, 0, 0], "Mo from the precursor alone, if its residues can form solids, and its carbon graphite, with no barrier": [0, 0.023, 0.012, 0.24, 1.6, 9.3, 45], "C left in broken ligands by its first dose": [7.7, 7.3, 4.6, 5.6, 6.2, 8.5, 11], "at_400_°C_where_the_cycles_give_no_growth": {"most_limiting_step": "OH* + H* → H2O*, in the dose and purge of H2. Its barrier on the bare face is 1.59 eV. Made ten times faster both ways, it raises the growth a few cycles later from 4.3e-06 to 0.012, the most of 4 tried that pile up no residue. Over the last 20 of 200 more cycles the mean growth is 0.0037 with that haste, and 3.8e-06 without."}}, "RPBE": {"outcomes": {"50 to 300 °C": "no growth of Mo, with solid Mo4O11 favoured", "325 to 400 °C": "etching, with solid Mo4O11 favoured", "425 to 650 °C": "etching"}, "°C": [100, 150, 200, 250, 300, 350, 400], "Mo in a cycle": [0, 0, 0, -0.0063, -0.1, -2.7, -6.2], "Mo from the precursor alone, with no sink for its carbon": [0, 0, 0, 0, 0, 0, 0], "Mo from the precursor alone, if its residues can form solids, and its carbon graphite, with no barrier": [0, 0, 0, 0, 0, 0, 0], "where_the_layer_swings_from_cycle_to_cycle_so_that_the_last_ones'_mean_is_given": "325 °C", "C left in broken ligands by its first dose": [0.16, 0.043, 0.011, 0, 0, 0, 0], "at_300_°C_where_the_cycles_give_no_growth": {"left_on_each_nm2": {"MoO3*": 4.6, "O*": 4.6, "Mo*": 1.1, "N*": 0.095}}}, "rev-vdW-DF2, if every adsorbate crowds every other": {"50 °C": "no growth of Mo, with solid C favoured", "75 °C": "no growth of Mo, with solid MoO2 favoured", "100 to 200 °C": "no growth of Mo, with solid C favoured", "225 to 250 °C": "no growth of Mo, with solid C favoured; the precursor by itself deposits more if its residues can form MoN", "275 °C": "no growth of Mo, with solid C favoured; the precursor by itself deposits more if its residues can form Mo2C", "300 to 400 °C": "no growth of Mo, with solid C favoured", "425 °C": "no growth of Mo, with solid C favoured; the precursor by itself deposits more if its residues can form MoC", "450 to 550 °C": "no growth of Mo, with solid MoO2 favoured; the precursor by itself deposits more if its residues can form MoC", "575 to 600 °C": "self-limited growth, with solid Mo2C favoured", "625 to 650 °C": "self-limited growth"}}, "one_simulated_cycle": {"about": "Cycle 8 of rev-vdW-DF2's simulation at 400 °C, on each nm². Only the largest amounts are given.", "doses": [{"dose": "Mo((CH3)3CN)2(N(CH3)2)2", "gases_given_off_less_taken_up": {"H2(g)": 19, "N2(g)": 5.3, "CH3C(CH2)CH3(g)": 5.3, "Mo((CH3)3CN)2(N(CH3)2)2(g)": -2.8, "CO(g)": 0.65, "CH3NCH2(g)": 0.45, "HN(CH3)2(g)": 0.063}, "left_after_its_purge": {"C2*": 5.2, "MoO2*": 3.0, "O*": 1.6, "MoO3*": 1.1, "Mo*": 0.97, "N*": 0.64}}, {"dose": "O3", "gases_given_off_less_taken_up": {"O2(g)": 22000000, "O3(g)": -15000000, "CO2(g)": 10}, "left_after_its_purge": {"O*": 13, "MoO3*": 3.0, "MoO2*": 1.0, "Mo*": 0.97, "N*": 0.64}}, {"dose": "H2", "gases_given_off_less_taken_up": {"H2O(g)": 12, "H2(g)": -12}, "left_after_its_purge": {"MoO2*": 3.2, "O*": 1.6, "MoO3*": 1.2, "Mo*": 0.97, "N*": 0.64}}]}, "simulated_window_up_to_400_°C": {"rev-vdW-DF2": "375 to 400 °C", "r²SCAN+rVV10": "375 to 400 °C", "optB88-vdW": "none", "RPBE": "none", "agreement": "The functionals disagree on whether there is one.", "rev-vdW-DF2, if every adsorbate crowds every other": "none", "what the precursor's own deposition leaves of each window if its carbon can also become graphite with no barrier": {"rev-vdW-DF2": "none", "r²SCAN+rVV10": "none"}, "caveat": "Within rev-vdW-DF2's window, a long dose of the precursor by itself favours solid MoC. It might go on decomposing on that solid, which the model can't show, so a real window may end far lower.", "solids_within_a_cycle": "At 400 °C rev-vdW-DF2 favours solid MoC after Mo((CH3)3CN)2(N(CH3)2)2, by 0.28 eV an atom; and MoO2 after O3, by 1.52 eV an atom. The model keeps such atoms on top, for another dose to remove, so a real film may be less pure, or that solid."}}